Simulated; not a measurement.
{"formula": "Rb3Na3CaBr8", "space_group": "R-3m", "property": "orbital make-up of the electronic states", "method": {"name": "r²SCAN+rVV10, with Löwdin's projections of the states", "program": "our DFT code", "known_error": "In our tests on 61 crystals, our DFT code and VASP agreed within 0.05 eV on a centre and 1 point on a share nine times in ten, but another choice of orbitals often changes a share by 10 to 60% of itself, and typically moves a centre by 0.1 eV, or by 0.3 for an early metal's d and 0.7 for a metal's p."}, "notes": ["Our DFT code projects the states on free atoms' orbitals, made orthogonal by Löwdin's method, and our own script averages over energy, so counts and shares are approximate.", "A shell's centre is the mean energy of the middle 80% of its filled states, over all its element's atoms, and its marks are the means around their 10% and 90% points. Its count includes its share of the bonds, so a formally empty shell has one too.", "Energies are from the valence-band top, and states are counted down to −17 eV. A shell may have gaps between its marks, so its centre is a mean and needn't be a level. Weight in a distant band can pull a mark far out, and the centre too.", "The shares of the highest filled and the lowest empty state are means over any states that are degenerate with them. Those within 0.3 eV can differ, since a flatter band nearby can outweigh that state.", "The empty d shell of Ca is projected on for the shares, and not for the counts.", "The d shell of Ca is wide enough to take in part of the neighbours' states, so its weight in the filled states can be too high.", "These states are calculated without spin–orbit coupling, which would split Br 4p and Rb 4p.", "The remaining notes are on the crystal's structure and ground state.", "The gap of a halide in r²SCAN+rVV10 is typically 25 to 35% too narrow, by our tests."], "caution": "Some of these results are doubtful; see the notes after them.", "values": {"filled_shells": {"Rb 4p": {"electrons_per_atom": 6.0, "centre_eV": -8.97, "lower_mark_eV": -9.1, "upper_mark_eV": -8.9}, "Br 4p": {"electrons_per_atom": 5.8, "centre_eV": -0.73, "lower_mark_eV": -1.5, "upper_mark_eV": -0.2}}, "shares_within_0.3_eV_of_the_valence_band_top_percent": {"Br 4p": 98, "the rest": 1}, "shares_within_0.3_eV_of_the_conduction_band_bottom_percent": {"Br 4p": 3, "Ca 3d": 2, "the rest": 96}, "shares_of_the_highest_filled_state_percent": {"Br 4p": 99, "the rest": 1}, "shares_of_the_lowest_empty_state_percent": {"Ca 3d": 1, "Br 4p": 1, "the rest": 98}}, "structure": {"cell": {"a": 8.656, "c": 23.414}, "sites": [["Rb", "9d", 0.5, 0, 0.5], ["Na", "9e", 0.5, 0, 0], ["Ca", "3a", 0, 0, 0], ["Br", "6c", 0, 0, 0.2636], ["Br", "18h", 0.1618, 0.8382, 0.0683]], "relaxed_in": "r²SCAN+rVV10", "starting_structure": "a calculated one from the Alexandria database"}, "ground_state": {"method": "r²SCAN+rVV10", "program": "our DFT code", "energy_above_hull_meV_per_atom": 35, "magnetic_order": "none"}, "notes_on_the_results": {"notes": ["The highest energy at which Rb 4p holds most of the states is −8.83 eV, and the next band begins 7.00 eV above that.", "The rest of the states lies in shells that aren't named, such as most elements' outer s, or in no orbital, as between the atoms. At the conduction-band bottom it is so large that the named shells are a poor description. Most metals' empty p shells aren't projected on, so their neighbours' counts and shares take in part of that weight."]}, "run_times": {"this_property": ["Our DFT code, r²SCAN+rVV10 single point with density of states, 2 runs (15 atoms, 4×4×4 k-mesh, 8×8×8 k-mesh for the density of states): 14 to 32 s each on 16 vCPUs.", "Of these, the runs added for the analysis of the shells (methods run: r²SCAN+rVV10) used 3.7 vCPU-minutes.", "Of these, the runs added for the analysis of the band edges (methods run: r²SCAN+rVV10) used 8.5 vCPU-minutes.", "A calculation may also rest on runs that weren't added for it."]}}